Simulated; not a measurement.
{"formula": "C7H8O", "space_group": "P2_1", "property": "electric field gradients and quadrupole couplings", "method": {"name": "r²SCAN+rVV10", "program": "dft", "known_error": "In our tests on 74 crystals, 83 quadrupole couplings of various elements lay typically 10% from the measured ones, and within 25% four times in five, though small ones can be far off."}, "notes": ["The gradients are for atoms at rest. Vzz is the tensor's principal value of largest size. A coupling is the size of eQVzz/h, for the isotope's tabulated quadrupole moment Q (Stone, IAEA, INDC(NDS)-0833, 2021). A site's number counts its element's sites in the structure's order.", "Our tests had no ²H. Where water or a CH₃, NH₃ or NH₄ group turns, a measured coupling is an average, and can be far smaller.", "The remaining notes are on the crystal's structure and ground state.", "In a crystal of molecules, the gap in r²SCAN+rVV10 was typically 35 to 45% narrower than by G₀W₀ in our tests."], "caution": "Some of these results are doubtful; see the notes after them.", "values": {"sites": {"C1": {"Vzz_1e21_V_per_m2": 2.8, "asymmetry": 0.2}, "C2": {"Vzz_1e21_V_per_m2": 2.9, "asymmetry": 0.06}, "C3": {"Vzz_1e21_V_per_m2": 3.14, "asymmetry": 0.09}, "C4": {"Vzz_1e21_V_per_m2": 2.95, "asymmetry": 0.15}, "C5": {"Vzz_1e21_V_per_m2": 3.0, "asymmetry": 0.26}, "C6": {"Vzz_1e21_V_per_m2": 2.51, "asymmetry": 0.26}, "C7": {"Vzz_1e21_V_per_m2": 3.73, "asymmetry": 0.28}, "H1": {"Vzz_1e21_V_per_m2": 2.87, "asymmetry": 0.05, "isotope": "2H", "quadrupole_coupling_size_MHz": 0.198, "highest_NQR_line_MHz": 0.151}, "H2": {"Vzz_1e21_V_per_m2": 2.94, "asymmetry": 0.06, "isotope": "2H", "quadrupole_coupling_size_MHz": 0.203, "highest_NQR_line_MHz": 0.156}, "H3": {"Vzz_1e21_V_per_m2": 2.88, "asymmetry": 0.06, "isotope": "2H", "quadrupole_coupling_size_MHz": 0.199, "highest_NQR_line_MHz": 0.152}, "H4": {"Vzz_1e21_V_per_m2": 2.91, "asymmetry": 0.05, "isotope": "2H", "quadrupole_coupling_size_MHz": 0.201, "highest_NQR_line_MHz": 0.153}, "H5": {"Vzz_1e21_V_per_m2": 2.64, "asymmetry": 0.08, "isotope": "2H", "quadrupole_coupling_size_MHz": 0.182, "highest_NQR_line_MHz": 0.14}, "H6": {"Vzz_1e21_V_per_m2": 2.59, "asymmetry": 0.08, "isotope": "2H", "quadrupole_coupling_size_MHz": 0.179, "highest_NQR_line_MHz": 0.138}, "H7": {"Vzz_1e21_V_per_m2": 2.87, "asymmetry": 0.08, "isotope": "2H", "quadrupole_coupling_size_MHz": 0.198, "highest_NQR_line_MHz": 0.152}, "H8": {"Vzz_1e21_V_per_m2": 3.08, "asymmetry": 0.2, "isotope": "2H", "quadrupole_coupling_size_MHz": 0.213, "highest_NQR_line_MHz": 0.17}, "O": {"Vzz_1e21_V_per_m2": -16.3, "asymmetry": 0.92, "Vzz_axis": "at 88° to the line to its nearest atom, an H", "isotope": "17O", "quadrupole_coupling_size_MHz": 10.1, "highest_NQR_line_MHz": 2.71}}}, "structure": {"cell": {"a": 5.534, "b": 4.714, "c": 10.824, "beta": 90.62}, "sites": [["C", "2a", 0.0553, 0, 0.1773], ["C", "2a", 0.0827, 0.7923, 0.6547], ["C", "2a", 0.0789, 0.0947, 0.2983], ["C", "2a", 0.1334, 0.6005, 0.8966], ["C", "2a", 0.2704, 0.8963, 0.7285], ["C", "2a", 0.2952, 0.7974, 0.8496], ["C", "2a", 0.4446, 0.1156, 0.6818], ["H", "2a", 0.0618, 0.8667, 0.5604], ["H", "2a", 0.1816, 0.8466, 0.1408], ["H", "2a", 0.1532, 0.5223, 0.9904], ["H", "2a", 0.2234, 0.016, 0.3571], ["H", "2a", 0.3997, 0.3221, 0.7217], ["H", "2a", 0.3721, 0.5601, 0.2869], ["H", "2a", 0.4434, 0.8747, 0.9072], ["H", "2a", 0.5088, 0.4718, 0.4868], ["O", "2a", 0.438, 0.1508, 0.5516]], "relaxed_in": "r²SCAN+rVV10", "starting_structure": "a measured one from the Crystallography Open Database"}, "ground_state": {"method": "r²SCAN+rVV10", "program": "dft", "energy_above_hull_meV_per_atom": 156, "magnetic_order": "none"}, "notes_on_the_results": {"notes": ["By Löwdin's projections, O's p orbital along the axis of Vzz holds 1.91 electrons, and the two across it 1.50 each on average. These counts move charge from anions to cations, so they compare only between sites with like neighbours, and to about 0.03 electron. In our tests such counts followed large changes of a gradient, but not always those of about 10%.", "Where the asymmetry is near 1, Vzz's sign and axis say little.", "The remaining notes are on the crystal's structure and ground state.", "The crystal's relaxation moved far from the starting structure.", "Its volume ends 8% smaller than in the measured structure from which it began. The calculation leaves out thermal and zero-point expansion."]}, "run_times": {"this_property": ["r²SCAN+rVV10 single point with electric field gradients (32 atoms, 128 k-points): 10 s on 16 vCPUs (AMD EPYC).", "r²SCAN+rVV10 single point (32 atoms, 128 k-points): 15 s on 16 vCPUs (AMD EPYC).", "Together these used 6.7 vCPU-minutes."]}}